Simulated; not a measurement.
{"step": "CH3OH* → CH3O* + H*", "covered_by": "(EtCp)*, 4 in the cell, or 2.3 a nm²", "abbreviations": {"EtCp": "ethylcyclopentadienyl, C7H9"}, "face": "Mo(110)", "about": "Part of a network of reactions for the thermal atomic layer deposition of Mo on itself. The slab was cut from the crystal at rev-vdW-DF2's lattice (a = 3.149 Å), and is 6.7 Å thick, with its lowest 50% of atoms held. In rev-vdW-DF2's tests of this slab with Cl, CO and an adatom, a finer k-mesh than the energies' moved an energy of adsorption by up to 0.03 eV (1.5%), a wider cell (where the site was the same) by 0.02 eV (0.8%), and more held layers by 0.02 eV (0.9%), where the percentages are of those energies' mean size. ", "method": "Plane-wave PAW DFT in our DFT code. rev-vdW-DF2 made the structures and vibrations, from starts that learned potentials proposed, and r²SCAN+rVV10, optB88-vdW and RPBE are single points on those structures. optB88-vdW is close kin to rev-vdW-DF2, so their agreement shows little. RPBE has no dispersion, so it binds large fragments too weakly, to the slab and to each other. A star marks what is adsorbed. Energies are electronic, with no zero-point energy unless they say so. PET-MAD ran with D3 dispersion. The slab is Mo100, with its lowest 50 atoms held, in a cell of 1.75 nm² by 25 Å, with a dipole correction. Its k-mesh is 2×2 shifted for structures and 3×3 for energies, which are extrapolated from a Gaussian smearing of 0.2 eV. Each energy had a search for lower electronic states. rev-vdW-DF2's also tested for a magnet, and the other methods have spin only where it found one. In a bond or a structure the slab's atoms are marked (s) and the layer's (l), and z is from the slab's highest atom under the layer alone. Atoms count as bonded within 1.22 times the sum of their covalent radii plus 0.1 Å, and hollows of different stacking aren't told apart. Wavenumbers are with the slab held still, so by the reduced mass the stretch of a bond to one of its atoms is too low, by up to about half where that atom is much the lighter. The layer is held still too, so the stretch of a heavy atom's bond to one of its light atoms can be several times too low. The layer's copies are spectators, and whatever the equation names is added to them. Every structure has that same count, which stay whole on the slab but are arranged anew, and its energy is taken against the layer alone, as its own search arranged it, which needn't be the lowest way. What is added can squeeze the spectators into the rest of a small cell, which can cost more than on a wide face at this coverage. Only a metal atom that is added, bare or in a complex, may bond to spectators, and not if one of its ligands is their like. Any other bond to one counts as another species, and so as another step. Whether such a layer would form, or last at a process's temperature, isn't tested here. Each reactant and product is at its lowest found, in a cell of its own with the whole layer.", "the_layer_alone_in_rev-vdW-DF2": {"copies_by_their_bonds": {"C to 1 Mo; C to 2 Mo (×4)": 3, "C to 1 Mo (×2); C to 2 Mo; C to 3 Mo (×2)": 1}}, "search": "The learned potential PET-MAD began 18 scans and 40 guesses with the bonds half made, tried tops in 64 further arrangements of the spectators, and refined the lowest. DFT tried 3 of its lowest paths, and a lower one may exist. Moves between sites, of the spectators too, are taken to be faster than the step.", "known_errors": ["Against 15 barriers of small molecules on Ru, Rh, Ir and NiAl, derived from measurements (three are those of functionals that match molecular beams, one of them RPBE), the mean absolute error was 0.41 eV (46% of the mean size) in rev-vdW-DF2, 0.50 (55%) in r²SCAN+rVV10, 0.35 (39%) in optB88-vdW and 0.16 (18%) in RPBE. On average rev-vdW-DF2 put the 7 from the gas 0.56 eV (77%) too low, the 5 splittings on the surface 0.29 eV (31%) too low and the 3 recombinations 0.28 eV (22%) too high. In rev-vdW-DF2, 29 differences between them of over 0.2 eV (0.87 on average) were 58% off, and 86% had the right sign. So rev-vdW-DF2 missed our pass mark (0.2 eV and 25%, with differences under 50% off and 85% right in sign). RPBE met it. Trends between faces are barely tested. No measured case had a halogen, a precursor or a large ligand, or was on Mo or a silicide.", "That check is of clean faces. Among spectators only two values were checked, water's binding among O on Ru and CO's barrier to burning among O on Rh (with 0.44 of a layer, against the measured 0.5), and the mean absolute error was 0.18 eV (20% of the mean size) in rev-vdW-DF2, 0.33 (37%) in r²SCAN+rVV10, 0.18 (21%) in optB88-vdW and 0.27 (30%) in RPBE. These are too few for a pass.", "A lower arrangement may exist. A fragment that is no step's reactant has seldom had such a start.", "Of 161 random states and tops on covered faces, a search twice as long from another seed found one lower by over 0.1 eV for 29 (18%), by 1.12 eV at most, and only a higher one for 25. It found one for 1 of the 2 that had none.", "In 14 random cases with no spin in the narrower cells, VASP's r²SCAN+rVV10 gave the saddles' heights over their two ends within 0.008 eV of this program's on average (1.0% of their mean size), and 0.04 eV at worst."], "outcome": "The top is a saddle that was converged on DFT's forces, with a negative curvature along its mode. DFT relaxations from its two sides gave the structures before and after it. Those could stop at 0.05 eV/Å, so either may be a shelf and no true minimum.", "top_above_the_reactants_eV": {"covered": {"rev-vdW-DF2": 0.38, "r²SCAN+rVV10": 0.34, "optB88-vdW": 0.43, "RPBE": 0.79, "range": "0.45 eV, 93% of their mean size (0.09 eV without RPBE)"}, "clean": {"rev-vdW-DF2": 0.25, "r²SCAN+rVV10": 0.25, "optB88-vdW": 0.28, "RPBE": 0.41}}, "top_above_the_free_molecule_eV": {"covered": {"rev-vdW-DF2": -0.1, "r²SCAN+rVV10": -0.2, "optB88-vdW": -0.13, "RPBE": 0.91, "range": "1.11 eV, 331% of their mean size (0.10 eV without RPBE)", "signs": "differ, but only by RPBE's"}, "clean": {"rev-vdW-DF2": -0.6, "r²SCAN+rVV10": -0.72, "optB88-vdW": -0.59, "RPBE": 0.13}}, "top_above_the_products_eV": {"covered": {"rev-vdW-DF2": 1.87, "r²SCAN+rVV10": 2.08, "optB88-vdW": 1.9, "RPBE": 1.5, "range": "0.58 eV, 32% of their mean size (0.21 eV without RPBE)"}, "clean": {"rev-vdW-DF2": 1.82, "r²SCAN+rVV10": 1.94, "optB88-vdW": 1.86, "RPBE": 1.7}}, "reaction_energy_eV": {"covered": {"rev-vdW-DF2": -1.48, "r²SCAN+rVV10": -1.75, "optB88-vdW": -1.47, "RPBE": -0.71, "range": "1.04 eV, 77% of their mean size (0.28 eV without RPBE)", "signs": "agree"}, "clean": {"rev-vdW-DF2": -1.57, "r²SCAN+rVV10": -1.69, "optB88-vdW": -1.58, "RPBE": -1.29}}, "rise_of_the_top_from_the_clean_face_eV": {"rev-vdW-DF2": 0.5, "r²SCAN+rVV10": 0.51, "optB88-vdW": 0.46, "RPBE": 0.78, "range": "0.32 eV, 57% of their mean size (0.05 eV without RPBE)", "signs": "agree"}, "rates": {"about": "By transition-state theory, at kT/h over the highest in free energy of the top and the two sides, with no tunnelling, diffusion or count of equivalent paths. Where two fragments meet, a constant is per site, and is to be multiplied by both coverages. The adsorbate's atoms vibrate harmonically on a rigid slab, with imaginary modes and those under 50 cm⁻¹ raised to that, which understates the entropy of what is loosely bound. They leave out the layer's own vibrations and the entropy of its arrangements.", "°C": [200, 300, 400], "forward": {"rev-vdW-DF2_zero_point_change_to_the_top_eV": -0.18, "rev-vdW-DF2_prefactor_over_the_top_at_300_°C_per_s": "8.0e+11", "log10_rate_constant_per_s": {"rev-vdW-DF2": [9.7, 10.2, 10.4], "r²SCAN+rVV10": [10.2, 10.6, 10.8], "optB88-vdW": [9.3, 9.8, 10.1], "RPBE": [5.5, 6.6, 7.4], "range": [4.7, 4.0, 3.4], "range_without_RPBE": [0.9, 0.8, 0.7]}}, "backward": {"rev-vdW-DF2_zero_point_change_to_the_top_eV": -0.09, "rev-vdW-DF2_prefactor_over_the_top_at_300_°C_per_s": "5.8e+13", "log10_rate_constant_per_s": {"rev-vdW-DF2": [-5.3, -1.9, 0.5], "r²SCAN+rVV10": [-7.6, -3.8, -1.1], "optB88-vdW": [-5.6, -2.1, 0.3], "RPBE": [-1.4, 1.4, 3.3], "range": [6.2, 5.2, 4.4], "range_without_RPBE": [2.3, 1.9, 1.6]}}, "from_the_gas": {"about": "Of an ideal gas that is trapped at every collision, and then either leaves or takes this step, on 15 sites a nm². It assumes a free way to where the path begins, which may be a ready hole in the layer, so the real chance may be orders of magnitude lower.", "collisions_per_site_and_s_at_10_Pa": [14000.0, 13000.0, 12000.0], "log10_chance_per_collision_if_the_way_in_is_free": {"rev-vdW-DF2": [-1.5, -1.8, -2.0], "r²SCAN+rVV10": [-0.5, -0.9, -1.2], "optB88-vdW": [-1.1, -1.5, -1.7], "RPBE": [-12.2, -10.6, -9.5], "range": [11.7, 9.7, 8.3], "range_without_RPBE": [1.0, 0.9, 0.8]}}}, "in_rev-vdW-DF2": {"apart": {"CH3OH*": "it lies clear of the slab", "CH3O*": "O to 3 Mo", "H*": "H to 3 Mo"}, "along_the_path": {"before": {"eV_against_the_top_on_the_structures_mesh": -0.38, "parting_O5–H6_Å": 0.99, "bonded": "it lies clear of the slab"}, "top": {"eV_against_the_top_on_the_structures_mesh": 0.0, "parting_O5–H6_Å": 1.26, "bonded": "O to 1 Mo; H to 1 Mo"}, "after": {"eV_against_the_top_on_the_structures_mesh": -1.46, "parting_O5–H6_Å": 2.41, "bonded": "O to 2 Mo; H to 2 Mo"}}, "at_the_top": {"bonds_to_the_slab_Å": {"O5–Mo(s)": [2.33], "H6–Mo(s)": [2.14]}, "own_bonds_Å": {"C1–H2": 1.11, "C1–H3": 1.1, "C1–H4": 1.11, "C1–O5": 1.42}, "bader_charge_e": -0.51, "bader_charges_e": {"C1": 0.5, "H2": -0.0, "H3": -0.0, "H4": -0.0, "O5": -1.09, "H6": 0.08}, "work_function_eV": {"the_layer_alone": 3.34, "with_it": 3.31}, "wavenumbers_cm-1": "1177i 113 129 166 183 232 241 726 997 1090 1114 1209 1410 1428 1445 2868 2921 2941", "to_the_nearest_spectators_Å": ["H3–H(l) 2.04", "O5–H(l) 2.28", "C1–H(l) 2.48"], "structure_Å": "C1 0.00 0.00 3.43; H2 0.82 -0.43 4.03; H3 -0.95 -0.30 3.90; H4 0.07 1.10 3.49; O5 0.11 -0.44 2.09; H6 0.03 0.54 1.30; Mo(s) -0.51 -1.00 -0.08; H(l) -2.09 -1.73 2.98; H(l) 1.64 -2.10 2.39; H(l) 2.09 0.94 2.48"}}, "notes": ["CH3OH* is bound differently on the clean face (O to 1 Mo), so the two faces' values are of unlike states.", "Some of the clean face's values are from a cell of another width.", "In RPBE the reactant lies above the free molecule at this structure, so barriers and rates from that state mean little there."], "run_times": ["a search for a fragment's layers with the learned potential PET-MAD (244 atoms): 8,285 s on 16 vCPUs (AMD EPYC).", "anneals by molecular dynamics, and relaxations with a learned potential, and not DFT (164 atoms): 132 s on one shared H100.", "relaxations with a learned potential, and not DFT (164 atoms): 2 s on one shared H100.", "rev-vdW-DF2 relaxation of a slab in our DFT code, 4 runs (164 atoms): 325 to 925 s each on 16 vCPUs (AMD EPYC).", "a run of our DFT code that needed more memory, 2 runs (164 to 170 atoms): 347 to 468 s each on 16 vCPUs (AMD EPYC, Intel Xeon).", "rev-vdW-DF2 single point on a slab in our DFT code, with a search for lower electronic states, 2 runs (164 to 170 atoms): 299 to 314 s each on 32 vCPUs (AMD EPYC).", "a search for a fragment's poses with the learned potential PET-MAD (106 atoms): 229 s on 16 vCPUs (AMD EPYC).", "a search for a step's saddles with the learned potential PET-MAD, 2 runs (106 to 170 atoms): 1,126 to 3,990 s each on 16 vCPUs (AMD EPYC).", "a search for a fragment's poses among spectators with the learned potential PET-MAD (170 atoms): 1,326 s on 16 vCPUs (Intel Xeon).", "rev-vdW-DF2 search for a saddle and its ends in our DFT code, with the learned potential PET-MAD choosing the steps (170 atoms): 2,740 s on 16 vCPUs (Intel Xeon).", "rev-vdW-DF2 single point on a slab in our DFT code, with a search for lower electronic states, 2 runs (164 atoms): 218 to 1,869 s each on 16 vCPUs (Intel Xeon).", "r²SCAN+rVV10 single point on a slab in our DFT code, with a search for lower electronic states, 2 runs (164 to 170 atoms): 633 to 672 s each on 16 vCPUs (Intel Xeon).", "optB88-vdW single point on a slab in our DFT code, with a search for lower electronic states, 2 runs (164 to 170 atoms): 133 to 138 s each on 16 vCPUs (AMD EPYC).", "RPBE single point on a slab in our DFT code, with a search for lower electronic states, 2 runs (164 to 170 atoms): 134 to 348 s each on 16 vCPUs (Intel Xeon).", "rev-vdW-DF2 force constants of an adsorbate by finite differences in our DFT code (170 atoms): 1,842 s on 16 vCPUs (Intel Xeon)."]}